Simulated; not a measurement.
{"reaction": "HfCp2Me2 + H2O → HfCp2Me(OH) + CH4", "what": "Exchange of Me in bis(cyclopentadienyl)dimethylhafnium with H2O, in the gas", "ligands": {"Cp": "cyclopentadienyl", "Me": "methyl", "OH": "hydroxo"}, "about": "Each species is calculated as one uncharged molecule in vacuum, in its lowest form found, whatever its form in a real solid, liquid or vapour. Molecules are chosen to fill series, and some have never been made.", "series": ["Exchange of Me in MCp2Me2 with H2O, in the gas", "Exchange of Me in HfCp2Me2 with a co-reactant, in the gas"], "method": {"program": "The DFT code, in Gaussian basis sets, with all electrons and scalar relativity (X2C).", "structures": "Shapes, conformers and spins were searched with the learned potential OrbMol-v2. The lowest few of each spin were then relaxed in PBE0-D3(BJ), which also gave the harmonic vibrations. That used x2c-TZVPPall on C and H, and the energies' basis on other atoms.", "energies": "Single points on those structures, each with a search for lower electronic states, in x2c-TZVPPall (quadruple zeta from K on) with added diffuse functions, and with no counterpoise correction. Open shells are unrestricted, and so is a singlet where that lowers it. Each species has the spin that is lowest in ωB97M-V, which is the main method. ωB97M(2) is a double hybrid.", "CCSD(T)": "On restricted Hartree–Fock orbitals, in x2c-TZVPPall, plus MP2's change on going to x2c-QZVPPall with added diffuse functions. Hf to Hg instead have cc-pwCVTZ-PP and cc-pwCVQZ-PP, with core potentials. The valence is correlated, with any shells just under it, and the rest is frozen. It isn't extrapolated to a complete basis.", "thermal_terms": "An ideal gas at 1 bar, of rigid rotors with PBE0-D3(BJ)'s unscaled harmonic vibrations. The entropy of modes under about 100 cm⁻¹ is damped by Grimme's formula. Only one conformer counts, so entropies and free energies of floppy molecules are rough. All the methods share these terms, and the spin–orbit shift.", "charges_and_bond_orders": "Intrinsic charges and spin populations come from the DFT code's own form of intrinsic atomic orbitals, and bond orders are Wiberg–Mayer indices in similar orbitals.", "spin_orbit_coupling": "Its shift is that of self-consistent two-component PBE0, in a triple-zeta basis with spin–orbit core potentials on heavy atoms. A light degenerate radical has its first-order lowering instead, and a free F, Cl or Br atom has its hydride's shift plus that lowering (an atom's from the DFT code's built-in PBE atom)."}, "check_against_measurements": "This reaction counts as unchecked, as the check had too few cases like it. On 30 measured exchange enthalpies (nearly all the mean, per ligand, of replacing all of a centre's halides, methyls or hydrides with HF or water), ωB97M-V is off by a mean of 5 kJ/mol (11%), and passes the marks that were set beforehand.", "check_of_the_search": "Of 139 random reactions that were searched again, with 2.5 times the effort and other random starts, 0 of 263 species and 2 of 32 saddles came out over 4 kJ/mol lower. The largest fall in a barrier was 41 kJ/mol (13%). The reaction enthalpies moved by a mean of 0.1 kJ/mol (0.04%). That leaves out 1 whose repeat hadn't ended.", "products_less_reactants": {"enthalpy_at_298_K_kJ_per_mol": {"ωB97M-V": -153.3, "PBE0-D3(BJ)": -149.5, "r²SCAN-D4": -162.0, "ωB97M(2)": -155.2, "CCSD(T)": -159.4}, "agreement": "The 5 values agree on its sign. They span 12 kJ/mol, or 8% of ωB97M-V's.", "its_parts_kJ_per_mol": {"ωB97M-V electronic energy": -156.3, "spin–orbit shift": 0.2, "PBE0-D3(BJ) zero-point energy": 4.4, "heating to 298 K": -1.6}, "PBE0-D3(BJ)_entropy_at_298_K_J_per_mol_K": -8, "ωB97M-V_Gibbs_energy_at_1_bar_kJ_per_mol": {"298 K": -151, "500 K": -149, "700 K": -147}, "D3(BJ)_dispersion's_part_of_PBE0's_value_kJ_per_mol": 5.3}, "barrier": {"path": "One step, in the reactant's spin, in which one molecule of the co-reactant binds to the centre, and passes a hydrogen to the leaving ligand's donor atom. No other mechanism was searched, and one may be faster. Any complex of the two reactants isn't calculated here. Where a Lewis acid meets a base such as NH3 or H2O, the barrier from their complex can be higher by 100 kJ/mol or more.", "search": "It's the lowest found in 32 tries with the learned potential OrbMol-v2, refined in PBE0-D3(BJ). Only the potential's own saddle, which lies close by, was followed downhill to both sides.", "check_against_measurements": "This kind of step is unchecked, as the check had no such case. A check on 9 measured activation energies (of β-hydride elimination from alkyls of B, Al and Ga, and of the decay of SiH4, Si2H6 and GeH4) missed its marks, as only 5 gave a saddle in PBE0. With ωB97M-V added for such saddles, 9 of the same cases give one, and ωB97M-V is off by a mean of 10 kJ/mol (6.3%), and most on Si2H6, whose saddle lies under its products. Its changes between like molecules are 83% off, and too few are clear for a verdict.", "from_the_separate_reactants_to_the_saddle_without_tunnelling": {"enthalpy_at_298_K_kJ_per_mol": {"ωB97M-V": 38.5, "PBE0-D3(BJ)": 33.2, "r²SCAN-D4": 25.5, "ωB97M(2)": 37.1, "CCSD(T)": 35.5}, "agreement": "The 5 values agree on its sign. They span 13 kJ/mol, or 34% of ωB97M-V's.", "its_parts_kJ_per_mol": {"ωB97M-V electronic energy": 41.3, "spin–orbit shift": 0.5, "PBE0-D3(BJ) zero-point energy": 3.8, "heating to 298 K": -7.1}, "PBE0-D3(BJ)_entropy_at_298_K_J_per_mol_K": -168, "ωB97M-V_Gibbs_energy_at_1_bar_kJ_per_mol": {"298 K": 89, "500 K": 123, "700 K": 157}, "D3(BJ)_dispersion's_part_of_PBE0's_value_kJ_per_mol": -12.9}, "saddle_in_PBE0-D3(BJ)": {"imaginary_wavenumber_cm⁻¹": 962, "breaking": [{"bond": "O–H", "length_Å": 1.144, "order": 0.46}, {"bond": "Hf–C", "length_Å": 2.602, "order": 0.39}], "forming": [{"bond": "C–H", "length_Å": 1.449, "order": 0.35}, {"bond": "Hf–O", "length_Å": 2.242, "order": 0.44}], "moving_hydrogen's_intrinsic_charge_e": 0.32, "centre's_intrinsic_charge_e": 1.3, "atoms_Å": "Hf 0.000 0.000 0.000; C -0.843 2.189 -0.855; C 0.511 2.401 -0.543; C 0.661 2.283 0.856; C -0.598 2.000 1.406; C -1.532 1.919 0.350; H -1.277 2.221 -1.841; H 1.300 2.604 -1.248; H 1.590 2.344 1.400; H -0.809 1.830 2.450; H -2.587 1.718 0.451; C 0.107 -1.733 -1.829; C -0.718 -0.688 -2.291; C -1.900 -0.693 -1.516; C -1.785 -1.709 -0.558; C -0.534 -2.349 -0.741; H 1.074 -1.989 -2.227; H -0.492 -0.021 -3.108; H -2.739 -0.024 -1.629; H -2.517 -1.958 0.191; H -0.156 -3.174 -0.158; C -1.112 -0.882 2.180; H -0.937 -0.491 3.189; H -2.018 -0.390 1.822; H -1.341 -1.948 2.270; C 2.104 0.042 -0.911; H 2.154 0.360 -1.958; H 2.741 0.714 -0.329; H 2.566 -0.951 -0.863; O 1.391 -0.713 1.608; H 0.314 -0.931 1.928; H 1.937 -1.464 1.374"}}, "rates": {"method": "Transition-state theory for this one path, with no tunnelling or recrossing, for a free precursor molecule in 100 Pa of the co-reactant. It's capped where the step or its reverse would outrun the collisions of hard spheres 5 Å across. Where the two bind by over about 90 kJ/mol, most of the precursor can be held as their complex, and reacts more slowly than this. It's the forward rate alone, in the high-pressure limit, so a small molecule at a reactor's pressure can be far slower, and a surface far faster. The rates aren't checked against measurements, and an error of 10 kJ/mol changes one 8-fold at 300 °C. The methods share their entropies, whose error can be tenfold too, and isn't in the spread.", "200 °C": {"log10_of_the_rate_per_s": {"ωB97M-V": -3.1, "PBE0-D3(BJ)": -2.5, "r²SCAN-D4": -1.6, "ωB97M(2)": -2.9, "CCSD(T)": -2.7}, "spread_across_methods_in_powers_of_ten": 1.4, "in_ωB97M-V": {"set_by": "the saddle", "ΔH_kJ_per_mol": 38, "log10_of_the_prefactor_of_exp(−ΔH/RT)_per_s": 1.1}}, "300 °C": {"log10_of_the_rate_per_s": {"ωB97M-V": -2.3, "PBE0-D3(BJ)": -1.8, "r²SCAN-D4": -1.1, "ωB97M(2)": -2.1, "CCSD(T)": -2.0}, "spread_across_methods_in_powers_of_ten": 1.2, "in_ωB97M-V": {"set_by": "the saddle", "ΔH_kJ_per_mol": 38, "log10_of_the_prefactor_of_exp(−ΔH/RT)_per_s": 1.2}}, "400 °C": {"log10_of_the_rate_per_s": {"ωB97M-V": -1.7, "PBE0-D3(BJ)": -1.3, "r²SCAN-D4": -0.7, "ωB97M(2)": -1.6, "CCSD(T)": -1.4}, "spread_across_methods_in_powers_of_ten": 1.0, "in_ωB97M-V": {"set_by": "the saddle", "ΔH_kJ_per_mol": 39, "log10_of_the_prefactor_of_exp(−ΔH/RT)_per_s": 1.3}}}, "species": [{"species": "HfCp2Me2", "name": "bis(cyclopentadienyl)dimethylhafnium", "formula": "C12H16Hf", "spin": "singlet", "starts_relaxed": {"by the learned potential": 32, "by DFT, until clearly higher": 1}, "in_PBE0-D3(BJ)": {"bonds_to_the_centre": [{"ligand": "Cp", "count": 2, "binds": "by 5 of its 5 possible donor atoms", "distances_Å": {"Hf–C": [2.488, 2.497, 2.52, 2.522, 2.531]}, "sum_of_those_bonds'_orders": 1.21, "ligand's_intrinsic_charge_e": -0.27}, {"ligand": "Me", "count": 2, "distances_Å": {"Hf–C": 2.247}, "bond_order": 0.82, "relaxed_force_constant_N_per_m": 174, "ligand's_intrinsic_charge_e": -0.39}], "angles_degrees": {"C–Hf–C": [98], "C–Hf–Cp": [105], "Cp–Hf–Cp": [133]}, "centre's_charge_e": {"intrinsic": 1.31, "Bader": 2.19}, "dipole_moment_D": 1.89, "highest_filled_level_eV": -6.86, "orbital_gap_eV": 6.06, "zero_point_energy_kJ_per_mol": 627.8, "entropy_at_298_K_J_per_mol_K": 491, "strongest_harmonic_infrared_bands_[cm⁻¹,km/mol]": [[819, 164], [828, 183], [1044, 48], [1176, 47], [3097, 55]], "atoms_Å": "Hf 0.000 0.000 0.000; C -0.394 2.349 -0.750; C 0.907 2.344 -0.211; C 0.804 2.094 1.172; C -0.558 1.952 1.493; C -1.303 2.098 0.305; H -0.653 2.520 -1.783; H 1.824 2.482 -0.762; H 1.630 1.996 1.859; H -0.960 1.740 2.471; H -2.377 2.049 0.221; C 0.063 -1.572 -1.969; C -0.755 -0.478 -2.322; C -1.916 -0.526 -1.514; C -1.803 -1.637 -0.658; C -0.580 -2.280 -0.937; H 1.025 -1.807 -2.395; H -0.541 0.251 -3.087; H -2.742 0.167 -1.551; H -2.515 -1.934 0.096; H -0.190 -3.145 -0.424; C -0.343 -0.993 1.986; H 0.316 -0.561 2.747; H -1.367 -0.899 2.365; H -0.125 -2.064 1.929; C 2.192 -0.460 -0.184; H 2.648 -0.112 -1.117; H 2.755 0.000 0.634; H 2.360 -1.541 -0.134"}}, {"species": "H2O", "name": "water", "formula": "H2O", "smiles": "O", "spin": "singlet"}, {"species": "HfCp2Me(OH)", "name": "bis(cyclopentadienyl)(hydroxo)(methyl)hafnium", "formula": "C11H14HfO", "spin": "singlet", "starts_relaxed": {"by the learned potential": 32, "by DFT, until clearly higher": 2}, "in_PBE0-D3(BJ)": {"bonds_to_the_centre": [{"ligand": "Cp", "count": 1, "binds": "by 5 of its 5 possible donor atoms", "distances_Å": {"Hf–C": [2.498, 2.525, 2.526, 2.529, 2.533]}, "sum_of_those_bonds'_orders": 1.17, "ligand's_intrinsic_charge_e": -0.29}, {"ligand": "Cp", "count": 1, "binds": "by 5 of its 5 possible donor atoms", "distances_Å": {"Hf–C": [2.51, 2.513, 2.518, 2.529, 2.531]}, "sum_of_those_bonds'_orders": 1.17, "ligand's_intrinsic_charge_e": -0.3}, {"ligand": "Me", "count": 1, "distances_Å": {"Hf–C": 2.257}, "bond_order": 0.82, "relaxed_force_constant_N_per_m": 172, "ligand's_intrinsic_charge_e": -0.39}, {"ligand": "OH", "count": 1, "distances_Å": {"Hf–O": 1.965}, "bond_order": 0.99, "relaxed_force_constant_N_per_m": 293, "ligand's_intrinsic_charge_e": -0.39}], "angles_degrees": {"C–Hf–Cp": [104], "C–Hf–O": [98], "Cp–Hf–Cp": [131], "Cp–Hf–O": [106, 109]}, "centre's_charge_e": {"intrinsic": 1.36, "Bader": 2.29}, "dipole_moment_D": 2.01, "highest_filled_level_eV": -6.68, "orbital_gap_eV": 6.29, "zero_point_energy_kJ_per_mol": 571.5, "entropy_at_298_K_J_per_mol_K": 485, "strongest_harmonic_infrared_bands_[cm⁻¹,km/mol]": [[359, 69], [508, 215], [820, 260], [826, 83], [3969, 76]], "atoms_Å": "Hf 0.000 0.000 0.000; C 1.310 0.390 2.123; C 0.990 -0.977 2.116; C 1.678 -1.582 1.038; C 2.426 -0.590 0.386; C 2.182 0.639 1.034; H 0.945 1.125 2.823; H 0.325 -1.479 2.802; H 1.613 -2.619 0.748; H 3.017 -0.729 -0.505; H 2.615 1.591 0.770; C -0.565 2.169 -1.148; C -1.732 1.379 -1.222; C -2.225 1.204 0.085; C -1.360 1.877 0.971; C -0.336 2.479 0.206; H 0.057 2.466 -1.979; H -2.165 0.965 -2.120; H -3.098 0.638 0.362; H -1.467 1.927 2.043; H 0.479 3.072 0.591; C -1.494 -1.612 0.513; H -1.997 -1.478 1.476; H -1.003 -2.589 0.539; H -2.276 -1.662 -0.252; O 0.513 -0.663 -1.777; H 0.097 -0.451 -2.609"}}, {"species": "CH4", "name": "methane", "formula": "CH4", "smiles": "C", "spin": "singlet"}], "run_times": ["search over shapes, conformers and spins, with the learned potential OrbMol-v2, 4 runs (3 to 29 atoms): 13 to 237 s each on 4 vCPUs (AMD EPYC).", "PBE0-D3(BJ) relaxations and vibrations, in the DFT code, 2 runs (27 to 29 atoms): 218 to 285 s each on 16 vCPUs (AMD EPYC).", "single points in four functionals, with PBE0's charges and bond orders, in the DFT code, 3 runs (27 to 32 atoms): 113 to 162 s each on 16 vCPUs (AMD EPYC).", "PBE0-D3(BJ) relaxations and vibrations, in the DFT code, 2 runs (3 to 5 atoms): 7 s each on 4 vCPUs (AMD EPYC).", "single points in four functionals, with PBE0's charges and bond orders, in the DFT code, 2 runs (3 to 5 atoms): 13 to 14 s each on 4 vCPUs (AMD EPYC).", "PBE0 single points without and with spin–orbit coupling, in the DFT code, 2 runs (29 to 32 atoms): 15 to 22 s each on 16 vCPUs (AMD EPYC).", "CCSD(T) in a triple-zeta basis, and MP2 in a quadruple-zeta one, in the DFT code, 2 runs (29 to 32 atoms): 75 to 139 s each on one H100.", "PBE0 single points without and with spin–orbit coupling, in the DFT code, 2 runs (3 to 5 atoms): 3 s each on 4 vCPUs (AMD EPYC).", "CCSD(T) in a triple-zeta basis, and MP2 in a quadruple-zeta one, in the DFT code, 2 runs (3 to 5 atoms): 3 to 5 s each on 4 vCPUs (AMD EPYC).", "PBE0 single points without and with spin–orbit coupling, in the DFT code (27 atoms): 21 s on 8 vCPUs (AMD EPYC).", "CCSD(T) in a triple-zeta basis, and MP2 in a quadruple-zeta one, in the DFT code (27 atoms): 62 s on one H200.", "search for the saddle point, with the learned potential OrbMol-v2 (32 atoms): 1,034 s on 4 vCPUs (AMD EPYC).", "PBE0-D3(BJ) saddle search and vibrations, in the DFT code (32 atoms): 256 s on 16 vCPUs (AMD EPYC)."]}